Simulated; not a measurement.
{"formula": "Ga2O3", "space_group": "P6_3/mmc", "property": "lattice thermal conductivity", "of": {"temperature_K": 300}, "method": {"name": "the phonons' Boltzmann equation with three-phonon, four-phonon and isotope scattering, and wave-like tunnelling between branches, on forces from r²SCAN", "program": "The DFT code, phono3py 4.13 and FourPhonon 1.3, with our own scripts for the force constants", "known_error": "In our test of r²SCAN near 300 K on 7 crystals with such strongly damped phonons, it was typically a factor of 1.4 from the measured value, and mostly too low."}, "notes": ["The conductivity is a mean over directions, for the perfect lattice as it is at 0 K, whether or not that survives to this temperature.", "The force constants were fitted to the forces in 68 randomly displaced supercells, with Born charges found by perturbation theory with r²SCAN.", "The strongest bonds set the cubic forces' share, which says little of a loosely held atom.", "The carriers' medians are weighted by the heat that each mode carries, and that of the free path needn't be the product of the other two. These medians follow whichever modes still carry the heat, so more scattering can raise them.", "Branches are counted from the lowest at each wavevector.", "The phonons' mesh has 1,125 wavevectors, and a listed mode's share of the heat is that of all its equivalent wavevectors together. The modes nearest Γ also stand for the longer waves that the mesh misses, so their shares, and those of the lowest frequencies, depend on the mesh.", "Tunnelling between branches is in the conductivity, and is left out of the shares of the heat and of the medians.", "An element's sites are numbered in the order in which the structure lists them.", "Wavevectors q are in the reciprocal axes of the conventional cell.", "The remaining notes are on the crystal's structure and ground state.", "The gap in r²SCAN is typically 20 to 30% too narrow, by our tests."], "caution": "Some of these results are doubtful; see the notes after them.", "structure": {"cell": {"a": 3.144, "c": 11.899}, "sites": [["Ga", "2a", 0, 0, 0], ["Ga", "2c", "1/3", "2/3", 0.25], ["O", "2b", 0, 0, 0.25], ["O", "4f", "1/3", "2/3", 0.0808]], "relaxed_in": "r²SCAN", "starting_structure": "a calculated one from the Alexandria database"}, "values": {"conductivity_W_per_m_K": 6.2, "conductivity_by_axis_W_per_m_K": {"a": 5.9, "b": 5.9, "c": 6.7}, "isotopically_pure_conductivity_W_per_m_K": 6.2, "conductivity_in_100_nm_grains_W_per_m_K": 5.0, "conductivity_by_axis_within_one_100_nm_grain_W_per_m_K": {"a": 5.1, "b": 5.1, "c": 4.8}, "frequency_below_which_heat_is_carried_in_100_nm_grains_cm-1": {"50%": 136, "90%": 298}, "percent_of_heat_by_the_lowest_three_branches_in_100_nm_grains": 38, "lattice_thermal_diffusivity_mm2_per_s": 2.0, "isochoric_heat_capacity_MJ_per_m3_K": 3.04, "heat_carriers": {"median_free_path_nm": 8.4, "median_speed_km_per_s": 3.6, "median_lifetime_ps": 2.3, "percent_of_heat_capacity_that_carries_half_the_heat": 2.2}, "frequency_below_which_heat_is_carried_cm-1": {"50%": 116, "90%": 283}, "percent_of_heat_by_frequency_cm-1": {"0 to 50": 19, "50 to 100": 25, "100 to 150": 20, "150 to 200": 16, "200 to 250": 7, "250 to 300": 6, "300 to 350": 3, "over 350": 5}, "percent_of_heat_by_branch": {"1": 15, "2": 17, "3": 16, "4": 6, "5": 8, "6": 5, "7 to 30": 32}, "modes_that_carry_the_most_heat": [{"branch": 3, "at": "q = (1/15, 0, 1/5)", "equivalent_wavevectors": 12, "frequency_cm-1": 72, "speed_km_per_s": 7.0, "lifetime_ps": 9.6, "percent_of_heat": 5.8}, {"branch": 3, "at": "q = (1/15, 0, 0)", "equivalent_wavevectors": 6, "frequency_cm-1": 61, "speed_km_per_s": 7.2, "lifetime_ps": 9.2, "percent_of_heat": 3.7}, {"branch": 1, "at": "q = (0, 0, 1/5)", "equivalent_wavevectors": 2, "frequency_cm-1": 23, "speed_km_per_s": 4.0, "lifetime_ps": 110, "percent_of_heat": 3.2}, {"branch": 2, "at": "q = (0, 0, 1/5)", "equivalent_wavevectors": 2, "frequency_cm-1": 23, "speed_km_per_s": 4.0, "lifetime_ps": 110, "percent_of_heat": 3.2}, {"branch": 2, "at": "q = (1/15, 0, 0)", "equivalent_wavevectors": 6, "frequency_cm-1": 32, "speed_km_per_s": 3.6, "lifetime_ps": 31, "percent_of_heat": 3.1}, {"branch": 1, "at": "q = (1/15, 0, 1/5)", "equivalent_wavevectors": 12, "frequency_cm-1": 33, "speed_km_per_s": 3.5, "lifetime_ps": 16, "percent_of_heat": 2.5}, {"branch": 5, "at": "q = (1/15, 0, 2/5)", "equivalent_wavevectors": 12, "frequency_cm-1": 100, "speed_km_per_s": 6.7, "lifetime_ps": 5.6, "percent_of_heat": 2.4}, {"branch": 2, "at": "q = (1/15, 0, 1/5)", "equivalent_wavevectors": 12, "frequency_cm-1": 42, "speed_km_per_s": 4.1, "lifetime_ps": 9.8, "percent_of_heat": 2.0}], "heat_capacity_weighted_anharmonic_linewidth_percent_of_frequency": 4.2, "cubic_forces_at_classical_thermal_displacements_percent_of_harmonic": 14, "four_phonon_percent_of_heat_carrying_phonons_scattering": 6, "tunnelling_percent_of_conductivity": 9}, "measured": ["Measured on Ga2O3 (β, C2/m): thermal conductivity 0.2 W/(cm K).", "Measured on Ga2O3 (β, C2/m): thermal conductivity 21 W/(m K)."], "ground_state": {"method": "r²SCAN", "program": "dft", "energy_above_hull_meV_per_atom": 82, "magnetic_order": "none"}, "notes_on_the_results": {"notes": ["The conductivity would be 6% higher without four-phonon scattering, and 1% higher in the relaxation-time approximation.", "Our own correction for the longest sound waves, which phono3py's mesh samples poorly, gives 9% of the conductivity.", "The grains' walls are taken to scatter every phonon. The conductivity in grains includes 0.56 W/(m K) of tunnelling, which was calculated again with the walls' scattering added to the modes' widths. The values by axis within one grain include tunnelling.", "Tunnelling isn't calculated again for the mean values without four-phonon scattering and with one isotope of each element, but is held at 0.56 W/(m K).", "By the fitted force constants, the lowest optical mode at Γ is 95 cm⁻¹, moving the atoms mostly perpendicular to c, with 85% of its kinetic energy on Ga (85% on Ga1) and 15% on O (15% on O2); and the lowest mode of the waves that double the cell, at A, is 56 cm⁻¹, moving the atoms mostly perpendicular to c, with 77% of its kinetic energy on Ga (42% on Ga1 and 35% on Ga2) and 23% on O (15% on O2). A mode can be low because its atoms are heavy, so these shares needn't show which atom is held most loosely.", "At 300 K its phonons are strongly damped. Heat then also shifts their frequencies, which is left out, and can change the value by a third or more.", "A separate calculation of its harmonic spectrum, by frozen waves, found no imaginary mode at its own wavevectors.", "The remaining notes are on the crystal's structure and ground state.", "The crystal lies 82 meV per atom above another structure of this formula, a measured one (COD 2004987) in space group C2/m."]}, "run_times": {"this_property": ["Drawing of randomly displaced supercells: 1 s on 4 vCPUs (Intel Xeon).", "r²SCAN single point, 70 runs: from 10 s (40 atoms, 4 k-points) to 28 s (50 atoms, 6 k-points) on 4 vCPUs (Intel Xeon), summing to 22 min.", "r²SCAN single point, 2 runs (50 atoms, 16 k-points): 15 s each on 16 vCPUs (Intel Xeon).", "r²SCAN DFPT permittivity and Born charges with their ground state (10 atoms, 243 k-points, further k-points of its own for the field's response): 10 s on 16 vCPUs (Intel Xeon).", "phono3py and FourPhonon, phonon Boltzmann transport with three-phonon scattering and randomly sampled four-phonon processes, after a fit of force constants to given forces (10 atoms, 1,125 three-phonon q-points): 2.4 min on 16 vCPUs (AMD EPYC).", "Together these used 2.3 vCPU-hours."]}}